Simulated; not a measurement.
{"formula": "K4Si23", "space_group": "Pm-3n", "property": "the elastic constants, and the bulk, shear and Young's moduli, in a hybrid", "method": {"name": "small strains in a hybrid, starting from the crystal as relaxed in r²SCAN0", "program": "dft", "run_in": "r²SCAN0", "as_run": ["The DFT code strained the relaxed crystal in r²SCAN0. Its stresses are corrected for a coarse k-mesh by runs of r²SCAN. r²SCAN has next to no gap there, so a second coarse mesh checks that correction. With unscreened exchange a metal's shear constants may be further off."], "in_general": "The crystal is strained slightly along each independent direction, in the hybrid that relaxed it and its own magnetic order. Each cell's atoms are relaxed on a coarse k-mesh, and r²SCAN's change of stress on a fine one corrects for that, except in a magnetic or correlated insulator, or where a strain nearly closes r²SCAN's gap. The moduli are Hill's means at 0 K. The DFT code relaxes the crystal and each strained cell's atoms, and gives the stresses. Our own scripts combine them and fit the constants.", "caveats": ["Those differ slightly, which adds to the error of any difference between the runs, and can by itself fail a check."]}, "notes": ["The DFT code strained the relaxed crystal in r²SCAN0. Its stresses are corrected for a coarse k-mesh by runs of r²SCAN. r²SCAN has next to no gap there, so a second coarse mesh checks that correction. With unscreened exchange a metal's shear constants may be further off."], "values": {"bulk_modulus_in_GPa": 80, "shear_modulus_in_GPa": 58, "Young's_modulus_in_GPa": 140}, "structure": {"cell": {"a": 10.252}, "sites": [["K", "2a", 0, 0, 0], ["K", "6c", 0.25, 0, 0.5], ["Si", "6d", 0.25, 0.5, 0], ["Si", "16i", 0.1851, 0.1851, 0.1851], ["Si", "24k", 0, 0.1184, 0.3066]], "relaxed_in": "r²SCAN0", "starting_structure": "a calculated one from the Materials Project"}, "notes_on_the_results": {"notes": ["Elastic constants in GPa (atoms relaxed under strains of about 2%): C₁₁ = 140, C₁₂ = 50.6, C₄₄ = 68.6.", "A polycrystal, by Hill's mean: bulk modulus 80.4 GPa, shear modulus 57.8 GPa, Young's modulus 140 GPa, Poisson's ratio 0.21.", "With 8 k-points on the coarse mesh in place of 4, the bulk and shear moduli are 84.9 and 61.7 GPa, and single strains' stiffnesses move by up to 14%.", "Held at r²SCAN0's lattice and not its own, and with its atoms relaxed, r²SCAN gives a bulk modulus of 85.1 GPa and a shear modulus of 59.4 GPa."], "on_the_method": {"caveats": ["With 8 k-points on the coarse mesh in place of 4, the bulk and shear moduli are 84.9 and 61.7 GPa, and single strains' stiffnesses move by up to 14%."]}}, "run_times": {"this_calculation": ["r²SCAN relaxation in a fixed cell for the elastic constants, 3 runs (54 atoms, 6×6×6 k-mesh): from 54 s (3 steps) to 6.2 min (5 steps) on 16 vCPUs, summing to 13 min.", "r²SCAN0 relaxation in a fixed cell for the elastic constants, 2 runs (54 atoms, 4 k-points, 6 steps): 12 to 26 min each on 16 vCPUs.", "r²SCAN single point for the elastic constants, 4 runs (54 atoms): from 14 s (4 k-points) to 21 s (2×2×2 k-mesh) on 4 vCPUs (Intel Xeon), summing to 70 s.", "r²SCAN single point for the elastic constants, 2 runs (54 atoms, 6×6×6 k-mesh): 1.7 to 1.8 min each on 16 vCPUs (Intel Xeon).", "r²SCAN0 single point for the elastic constants, 2 runs (54 atoms, 2×2×2 k-mesh): 2.6 to 6.2 min each on 32 vCPUs.", "Together these used 19 vCPU-hours."]}}